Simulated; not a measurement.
{"formula": "Na2CrH2F8", "space_group": "C2/m", "property": "band gap and magnetic moments under pressure", "method": {"name": "r²SCAN+U (U = 1 eV on Cr), from cells of slightly less and more volume with the shape and atoms relaxed, at 0 K", "program": "dft", "known_error": "In our tests of r²SCAN on nine mostly stiff crystals without moments, the gap's dE/d ln V was on average 1.0 eV from the measured one and its dE/dP 7 meV per GPa, though a soft crystal's error per GPa can be many times that, and those tests say nothing of a magnet's slopes."}, "notes": ["The remaining notes are on the crystal's structure and ground state.", "In our tests on five chlorides and bromides, the gap in r²SCAN with a U was up to 1.5 eV too narrow. We have tested no fluoride, whose gap may be several eV too narrow.", "r²SCAN+U can choose the wrong magnetic order, or give one to a crystal that really has none."], "caution": "Some of these results are doubtful; see the notes after them.", "structure": {"cell": {"a": 7.347, "b": 7.891, "c": 5.361, "beta": 115.1}, "sites": [["Na", "4g", 0, 0.2622, 0], ["Cr", "2c", 0, 0, 0.5], ["H", "4i", 0.3446, 0, 0.2768], ["F", "4i", 0.142, 0, 0.2784], ["F", "4i", 0.4577, 0, 0.2298], ["F", "8j", 0.1606, 0.1618, 0.7236]], "relaxed_in": "r²SCAN+U (U = 1 eV on Cr)", "starting_structure": "a calculated one from the Materials Project"}, "values": {"gap_slope_with_pressure_meV_per_GPa": -5.1, "gap_slope_with_log_volume_eV": 0.19, "least_direct_gap_slope_with_log_volume_eV": 0.19, "log_moment_slope_with_log_volume": 0.05, "hydrostatic_bulk_modulus_GPa": 36.2}, "ground_state": {"method": "r²SCAN+U", "program": "dft", "energy_above_hull_meV_per_atom": 0, "band_gap_eV": 1.39, "magnetic_order": "ferromagnetic", "kind_of_order_is_decided_in_this_method": false}, "notes_on_the_results": {"notes": ["With 2% less and more volume (steps of 0.02 in ln V), and the shape and atoms relaxed, in the same magnetic order, the pressure changes by +0.77 and −0.68 GPa, which is a bulk modulus of 36.2 GPa. Each 1% of volume changes a by 0.28%, b by 0.47% and c by 0.22%, and the angles too.", "The r²SCAN+U gap changes by −4 meV when squeezed and by +4 meV when stretched, so dE/d ln V is 0.19 eV and dE/dP is −5.1 meV per GPa.", "The gap stays direct, so the least direct gap has nearly the same slope.", "The integral of the spin density's size, which is 0.17 μB per atom, changes by −0.09% when squeezed and by +0.09% when stretched, so d ln m/d ln V is 0.05. The net moment doesn't change.", "A slope of under 1 eV in the volume is within the method's error, so even its sign is unsure.", "The remaining notes are on the crystal's structure and ground state.", "The magnetic order is undecided, since the lowest states are too close to rank with confidence.", "The gap depends on the order: in r²SCAN+U and on the same k-points, another state, with opposed spins and no net moment, has a gap that is 0.07 eV wider."]}, "run_times": {"this_property": ["r²SCAN+U relaxation in a fixed cell, 7 runs (13 atoms, 288 k-points, spin-polarised): from 20 s (2 steps) to 41 s (5 steps) on 16 vCPUs (AMD EPYC), summing to 3.2 min.", "r²SCAN+U single point with band energies, 3 runs (13 atoms, 288 k-points, bands at 62 k-points, spin-polarised): 15 to 28 s each on 16 vCPUs, summing to 59 s.", "Together these used 67 vCPU-minutes."]}}